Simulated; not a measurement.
{"material": "amorphous Sb₂₇Si₁₉Se₅₄", "nominal_atomic_percent": {"Sb": 27.0, "Se": 54.0, "Si": 19.0}, "how_its_cells_were_made": "A learned potential (a NEP) cooled 6 melts of about 100 atoms (starting temperature 1200 K) at 0.7 K/ps, under 0.3 GPa, and another, PET-MAD, annealed them. VASP, in r²SCAN+rVV10 without spin, then relaxed each glass's atoms and volume at 0 K. The melts were cooled under a load, which was chosen to bring six trial glasses near their measured densities. So fast a quench leaves more disorder than a real glass has, and the composition may really crystallise or unmix.", "cell": "Number 2 of 6. One cell's values scatter about the glass's.", "atoms_in_the_cell": {"Sb": 28, "Se": 55, "Si": 19}, "structure": {"method": "A learned potential's quench, last relaxed in r²SCAN+rVV10 by our DFT code.", "cubic_cell_side_angstrom": 14.747, "positions_angstrom": {"Sb": [[13.55, 8.58, 5.74], [6.54, 10.29, 1.53], [4.26, 13.57, 0.09], [5.09, 11.52, 5.46], [1.57, 13.2, 10.23], [7.52, 8.21, 5.43], [0.56, 14.55, 4.62], [6.26, 4.41, 13.16], [3.91, 6.46, 10.4], [7.83, 5.81, 1.92], [13.51, 14.18, 2.39], [9.82, 4.27, 8.41], [9.28, 0.68, 3.09], [1.21, 10.61, 6.75], [9.17, 10.38, 4.52], [3.79, 10.89, 1.08], [9.87, 11.13, 10.23], [13.79, 2.18, 1.53], [5.59, 8.2, 3.27], [7.39, 12.31, 3.38], [11.02, 9.18, 13.28], [3.28, 12.53, 3.36], [0.83, 8.66, 10.65], [8.94, 4.95, 14.09], [3.11, 12.92, 6.96], [5.78, 9.31, 7.52], [13.35, 1.56, 5.87], [12.99, 1.26, 13.56]], "Se": [[6.92, 1.58, 0.64], [6.06, 14.63, 5.9], [7.31, 4.01, 10.82], [11.89, 5.79, 9.8], [8.41, 2.48, 6.5], [3.71, 7.97, 6.66], [11.38, 7.42, 4.71], [13.1, 3.72, 12.62], [12.6, 10.31, 11.52], [10.84, 2.28, 9.77], [6.66, 12.9, 13.85], [3.92, 12.49, 9.37], [5.93, 3.02, 3.44], [2.94, 2.37, 5.49], [12.63, 11.3, 4.51], [14.69, 6.67, 7.29], [9.83, 12.15, 12.63], [6.37, 8.71, 12.89], [0.66, 0.75, 12.76], [7.21, 11.05, 10.12], [1.19, 13.41, 1.15], [12.01, 5.42, 1.6], [5.77, 5.17, 6.13], [11.98, 9.44, 7.65], [1.74, 9.79, 4.07], [12.87, 8.85, 1.37], [7.85, 0.47, 9.36], [0.52, 5.9, 0.47], [3.83, 6.82, 14.54], [1.66, 2.27, 1.83], [9.46, 12.01, 6.59], [12.92, 13.13, 7.51], [14.36, 3.47, 9.0], [0.99, 9.06, 13.27], [13.16, 12.68, 14.16], [9.08, 0.97, 12.72], [9.51, 13.18, 1.94], [4.96, 2.29, 8.6], [6.65, 7.35, 9.32], [11.58, 4.47, 6.5], [4.89, 14.39, 2.49], [12.4, 6.98, 12.91], [2.81, 5.33, 3.66], [11.57, 0.26, 4.37], [2.04, 12.19, 12.56], [10.57, 2.08, 1.32], [0.25, 11.07, 9.49], [5.25, 1.01, 12.07], [12.41, 14.05, 10.67], [9.27, 8.02, 1.79], [14.24, 3.72, 4.63], [9.13, 4.72, 3.91], [3.34, 8.99, 10.2], [1.6, 5.76, 11.64], [9.65, 8.53, 10.94]], "Si": [[1.74, 6.95, 13.57], [13.2, 5.16, 7.96], [12.56, 3.62, 10.43], [6.64, 1.16, 7.52], [13.21, 6.84, 0.27], [12.09, 12.51, 12.15], [3.83, 9.32, 4.82], [7.33, 8.91, 10.84], [11.39, 7.44, 2.48], [4.32, 4.03, 4.75], [5.19, 6.73, 12.69], [11.65, 11.46, 6.6], [7.31, 3.9, 5.0], [0.57, 13.46, 13.74], [8.89, 2.39, 14.54], [14.29, 12.43, 5.78], [7.0, 0.34, 13.45], [1.61, 3.33, 3.85], [6.39, 1.95, 10.35]]}}, "density": {"method": "The volume that VASP's r²SCAN+rVV10 gave after the learned potential's quench.", "known_error": "It was about 4% under the measured density in 32 chalcogenide glasses and films.", "g_per_cm3": 4.29}, "thermal_conductivity": {"method": "Calculated by the harmonic theory of Allen and Feldman, in r²SCAN+rVV10 without spin, by our plane-wave PAW DFT code. That relaxed the cell's atoms again at its volume, to 0.003 eV/Å, and found its force constants by perturbation theory, at 300 eV and Γ. They were interpolated to 4×4×4 wavevectors, with the long-ranged forces of the Born charges. A mode's diffusivity sums its couplings to the others by the heat flux, and we gave that sum's delta function a Gaussian's standard deviation of 0.41 meV, which is four spacings of the lower half of the modes. The modes have Bose–Einstein statistics, and the structure is frozen at every temperature. Anharmonicity, the long free paths of sound waves, any electrons' heat and a film's interfaces are left out.", "known_error": "It usually reads low, and it failed its check on changes. For about 35 chalcogenide glasses and films at room temperature, it gave a median of about 0.75 of the measured value, and 0.6 to 1.15 for eight in ten. Most bulk selenides read about 0.7, as did Ge₂Sb₂Te₅, the best-measured film, while one laboratory's films and two Te-rich glasses mostly read high. It followed the changes among bulk Ge–Ga–Se glasses, but among like tellurides it did worse than assuming none. Other temperatures are unchecked, and many such glasses soften or crystallise below 600 K.", "cautions": ["Some of these results are doubtful; see the notes after them."], "at_300_k_w_per_m_k": 0.14, "along_x_y_and_z_at_300_k_w_per_m_k": [0.151, 0.117, 0.152], "by_temperature_w_per_m_k": {"100 K": 0.126, "150 K": 0.133, "200 K": 0.137, "250 K": 0.139, "300 K": 0.14, "400 K": 0.141, "500 K": 0.142, "600 K": 0.142}, "notes_on_the_results": {"cautions": ["In this cell, some interpolated modes away from Γ are imaginary, and are left out."]}}, "dielectric_response": {"method": "Perturbation theory in r²SCAN+rVV10 by our DFT code, on one shifted k-point, with the ions' part from the harmonic modes at Γ. One soft mode can dominate that part in a cell.", "known_error": "These weren't checked against measurements, and defect levels in a quenched cell's gap can inflate them. In 99 chalcogenide cells the electronic constant was a median 6% above that of a method in VASP, and the static one 9%.", "electronic_dielectric_constant": 7.92, "static_dielectric_constant": 14.5, "mean_born_charges_e": {"Sb": 1.55, "Se": -1.59, "Si": 2.32}}, "run_times": ["r²SCAN+rVV10 relaxation, perturbation theory with a field and Allen–Feldman sums in our DFT code (102 atoms): 1,077 s on 16 vCPUs (AMD EPYC)."]}